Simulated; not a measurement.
{"formula": "Ca2GeO4", "space_group": "Fddd", "property": "Seebeck coefficient against doping and temperature", "of": {"carriers": "electrons"}, "method": {"name": "Boltzmann equation at a constant relaxation time, on r²SCAN's bands with spin–orbit coupling", "program": "The DFT code and BoltzTraP2 26.3.1", "known_error": "In our only tests with gaps over 1 eV in r²SCAN, on three oxides and TiCoSb, whose gaps reach 2.2 eV, it fell short of all 14 measured coefficients, typically by a third."}, "notes": ["BoltzTraP2 interpolated the bands from 164 k-points that symmetry leaves distinct, and misses further points near the edges by about 1 meV.", "Each mass is that of one parabolic band with as many electrons and the same conductivity or Seebeck coefficient.", "The values without an axis are for grains of all orientations side by side.", "While one sign of carrier conducts, the coefficient depends on how the relaxation time changes with energy, and not on its length. The second set of values has scattering in proportion to the density of states, which in doped crystals missed measurements by more, nearly always falling short, and sometimes had the wrong sign.", "The highest power factor is sought among the dopings of 10¹⁷ to 10²¹ per cm³ that give the coefficient the carriers' own sign, and leave the Fermi level within 0.5 eV of the gap.", "Doping only moves the Fermi level in the static crystal's bands, which is crude at 10²¹ per cm³. Phonon drag and polarons are left out, and whether the crystal can be so doped or so heated isn't calculated.", "The remaining notes are on the crystal's structure and ground state.", "The gap in r²SCAN is typically 20 to 30% too narrow, by our tests."], "caution": "Some of these results are doubtful; see the notes after them.", "values": {"net_doping_per_cm3": [1e+18, 1e+19, 1e+20, 1e+21], "seebeck_coefficient_microvolt_per_K": {"300 K": [-387, -198, -61, null], "600 K": [-477, -282, -113, null], "900 K": [-531, -334, -153, null]}, "seebeck_coefficient_with_scattering_by_density_of_states_microvolt_per_K": {"300 K": [-337, -155, -38, null], "600 K": [-428, -235, -77, null], "900 K": [-480, -284, -110, null]}, "seebeck_coefficient_by_axis_microvolt_per_K": {"a": {"300 K": [-386, -197, -61, null], "600 K": [-477, -282, -112, null], "900 K": [-530, -334, -153, null]}, "b": {"300 K": [-387, -198, -61, null], "600 K": [-477, -282, -113, null], "900 K": [-531, -334, -153, null]}, "c": {"300 K": [-387, -198, -61, null], "600 K": [-477, -282, -113, null], "900 K": [-531, -335, -154, null]}}, "conductivity_over_relaxation_time_1e18_per_ohm_m_s": {"300 K": [0.064, 0.63, 6.0, null], "600 K": [0.062, 0.61, 5.9, null], "900 K": [0.06, 0.59, 5.7, null]}, "conductivity_over_relaxation_time_by_axis_1e18_per_ohm_m_s": {"a": {"300 K": [0.064, 0.64, 6.0, null], "600 K": [0.062, 0.62, 5.9, null], "900 K": [0.06, 0.6, 5.8, null]}, "b": {"300 K": [0.069, 0.68, 6.5, null], "600 K": [0.067, 0.66, 6.4, null], "900 K": [0.065, 0.64, 6.2, null]}, "c": {"300 K": [0.058, 0.57, 5.4, null], "600 K": [0.056, 0.56, 5.4, null], "900 K": [0.054, 0.54, 5.2, null]}}, "fermi_level_above_the_conduction_band_bottom_eV": {"300 K": [-0.05, 0.02, 0.17, null], "600 K": [-0.16, -0.03, 0.16, null], "900 K": [-0.29, -0.1, 0.13, null]}, "conductivity_mass_in_electron_masses": {"300 K": [0.44, 0.45, 0.47, null], "600 K": [0.46, 0.46, 0.48, null], "900 K": [0.47, 0.47, 0.49, null]}, "seebeck_mass_in_electron_masses": {"300 K": [0.43, 0.44, 0.45, null], "600 K": [0.44, 0.44, 0.45, null], "900 K": [0.45, 0.45, 0.45, null]}, "highest_power_factor_over_relaxation_time_1e10_W_per_m_K2_s": {"300 K": 2.7, "600 K": 7.6, "900 K": 14}, "doping_at_that_power_factor_per_cm3": {"300 K": 3e+19, "600 K": 7e+19, "900 K": 1e+20}, "seebeck_coefficient_at_that_power_factor_microvolt_per_K": {"300 K": -130, "600 K": -132, "900 K": -135}, "gap_of_these_bands_eV": 4.32}, "structure": {"origin_choice": 2, "cell": {"a": 6.308, "b": 10.105, "c": 12.242}, "sites": [["Ca", "16f", 0.125, 0.4371, 0.125], ["Ge", "8a", 0.125, 0.125, 0.125], ["O", "32h", 0.0371, 0.2629, 0.447]], "relaxed_in": "r²SCAN", "starting_structure": "a calculated one from the Alexandria database"}, "ground_state": {"method": "r²SCAN", "program": "dft", "energy_above_hull_meV_per_atom": 26, "magnetic_order": "none"}, "notes_on_the_results": {"notes": ["The bands have a gap of 4.32 eV, against a gap of 4.32 eV without spin–orbit coupling.", "Within 0.3 eV of their bottom, the conduction bands have minima at Γ (one valley).", "A null Seebeck coefficient at one doping is where the Fermi level would lie over 0.5 eV beyond the gap, which wasn't calculated.", "The remaining notes are on the crystal's structure and ground state.", "The crystal lies 26 meV per atom above another structure of this formula, a measured one (COD 2104154) in space group Pnma."]}, "run_times": {"this_property": ["r²SCAN+SOC single point with band energies, 3 runs (14 atoms, 48 k-points): from 14 s (bands at 31 k-points) to 30 s (bands at 123 k-points) on 16 vCPUs (AMD EPYC), summing to 62 s.", "BoltzTraP2, band interpolation and Boltzmann transport (14 atoms, 12 bands, 164 irreducible k-points): 5 s on 4 vCPUs (AMD EPYC).", "BoltzTraP2, band interpolation and search for valleys (14 atoms, 12 bands, 164 irreducible k-points): 3 s on 4 vCPUs (AMD EPYC).", "Together these used 17 vCPU-minutes."]}}